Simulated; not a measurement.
{"formula": "HfMn5Al7", "space_group": "Imm2", "property": "electric field gradients and quadrupole couplings", "method": {"name": "r²SCAN", "program": "dft", "known_error": "In our tests on 74 crystals, none a known magnet or with a U, 83 quadrupole couplings lay typically 10% from the measured ones, but small ones can be far off, and in four salts with nearly degenerate d orbitals Fe's Mössbauer splittings were mostly 1.6 to 3 times too large."}, "notes": ["The gradients are for atoms at rest. Vzz is the tensor's principal value of largest size. A coupling is the size of eQVzz/h, for the isotope's tabulated quadrupole moment Q (Stone, IAEA, INDC(NDS)-0833, 2021). A site's number counts its element's sites in the structure's order.", "Spin–orbit coupling is left out, which can move the gradients at and beside Hf. In our tests it moved some heavy elements' by next to nothing, and Bi's in Bi₂Se₃ by over half.", "The gradients are those of the magnetic state, whose order, uneven filling of the orbitals or slight distortion can give a site a gradient or an asymmetry that the structure's symmetry forbids. Where it makes a site's atoms differ, the largest is given. An NQR line leaves out the hyperfine field of that order, which would split it.", "The remaining notes are on the crystal's structure and ground state.", "r²SCAN can give a metal moments that are too large, or that the real one lacks, and can choose the wrong order."], "caution": "Some of these results are doubtful; see the notes after them.", "structure": {"cell": {"a": 5.069, "b": 8.659, "c": 8.686}, "sites": [["Hf", "2a", 0, 0, 0], ["Mn", "2b", 0, 0.5, 0.2747], ["Mn", "8e", 0.2422, 0.2509, 0.7576], ["Al", "2a", 0, 0, 0.3424], ["Al", "2a", 0, 0, 0.6654], ["Al", "2b", 0, 0.5, 0.7279], ["Al", "4d", 0, 0.2982, 0.4973], ["Al", "4d", 0, 0.3417, 0.0181]], "relaxed_in": "r²SCAN", "starting_structure": "a calculated one from the Alexandria database"}, "values": {"sites": {"Hf": {"Vzz_1e21_V_per_m2": 3.34, "asymmetry": 0.55, "isotope": "177Hf", "quadrupole_coupling_size_MHz": 272, "highest_NQR_line_MHz": 56.5}, "Mn1": {"Vzz_1e21_V_per_m2": -6.32, "asymmetry": 0.54, "isotope": "55Mn", "quadrupole_coupling_size_MHz": 50.4, "highest_NQR_line_MHz": 14.4}, "Mn2": {"Vzz_1e21_V_per_m2": -5.37, "asymmetry": 0.05, "isotope": "55Mn", "quadrupole_coupling_size_MHz": 42.8, "highest_NQR_line_MHz": 12.8}, "Al1": {"Vzz_1e21_V_per_m2": -2.48, "asymmetry": 0.11, "Vzz_axis": "along b", "isotope": "27Al", "quadrupole_coupling_size_MHz": 8.78, "highest_NQR_line_MHz": 2.63}, "Al2": {"Vzz_1e21_V_per_m2": 1.27, "asymmetry": 0.71, "Vzz_axis": "along c (along its bonds to Al and Hf)", "isotope": "27Al", "quadrupole_coupling_size_MHz": 4.51, "highest_NQR_line_MHz": 1.25}, "Al3": {"Vzz_1e21_V_per_m2": 3.38, "asymmetry": 0.88, "Vzz_axis": "along c", "isotope": "27Al", "quadrupole_coupling_size_MHz": 12.0, "highest_NQR_line_MHz": 3.23}, "Al4": {"Vzz_1e21_V_per_m2": -3.23, "asymmetry": 0.85, "Vzz_axis": "at 35° to its shortest bond (to Mn)", "isotope": "27Al", "quadrupole_coupling_size_MHz": 11.5, "highest_NQR_line_MHz": 3.11}, "Al5": {"Vzz_1e21_V_per_m2": -3.0, "asymmetry": 0.49, "Vzz_axis": "at 47° to its shortest bond (to Mn)", "isotope": "27Al", "quadrupole_coupling_size_MHz": 10.6, "highest_NQR_line_MHz": 3.06}}}, "ground_state": {"method": "r²SCAN", "program": "dft", "energy_above_hull_meV_per_atom": 88, "magnetic_order": "antiferromagnetic"}, "notes_on_the_results": {"notes": ["By Löwdin's projections, Al3's p orbital along the axis of Vzz holds 0.70 electrons, and the two across it 0.89 each on average; Al4's p orbital along the axis of Vzz holds 0.94 electrons, and the two across it 0.77 each on average; Al5's p orbital along the axis of Vzz holds 0.93 electrons, and the two across it 0.72 each on average. These counts move charge from anions to cations, so they compare only between sites with like neighbours, and to about 0.03 electron. In our tests such counts followed large changes of a gradient, but not always those of about 10%.", "At Hf, Mn1 and Mn2, a coarser mesh of k-points may change the gradient by up to a quarter, or by 0.04 × 10²¹ V/m² where it is small.", "Where the asymmetry is near 1, Vzz's sign and axis say little.", "The remaining notes are on the crystal's structure and ground state.", "In its magnetic order, a distortion strains the crystal by up to 0.4% and shifts atoms by up to 0.02 Å, which is averaged out in the structure that is given."]}, "run_times": {"this_property": ["r²SCAN single point with electric field gradients, 2 runs (26 atoms, spin-polarised): 69 s (128 k-points) and 3.0 min (240 k-points) on 16 vCPUs (AMD EPYC).", "r²SCAN single point (26 atoms, 300 k-points, spin-polarised): 2.2 min on 16 vCPUs (AMD EPYC).", "Together these used 1.7 vCPU-hours."]}}